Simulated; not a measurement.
{"formula": "Er4Sb3", "space_group": "I-43d", "property": "relaxed structure and formation energy", "method": {"name": "r²SCAN+rVV10", "program": "our DFT code", "known_error": "On compounds with a large volume per atom in our tests, it missed measured formation enthalpies by 0.06 eV per atom and volumes by 1.7% on average. Its competing phases and elements may have used one too. Put on one zero, their energies agreed within 0.13 meV per atom in nine of ten, but about one magnetic run in fifty ended in another state."}, "notes": ["A learned potential took the relaxation's first steps, and DFT finished it. No distortion of lower symmetry was looked for, except any that an order of spins or orbitals brings, so the crystal may be unstable against one.", "The values with spin–orbit coupling rest on a further run, with no atom moved. All the others leave it out. The coupling's change in the states at the Fermi level is from a coarse mesh of k-points, which in our tests left it up to 0.06 per eV per atom off.", "The hull is built from a list of measured and predicted phases of these elements, in the same method. Most of those were relaxed by a learned potential and then loosely by DFT, which in a few left the potential's cell as it was.", "The states at the Fermi level are averaged over about 0.1 eV.", "Our list of phases has no other structure of this formula, so none was compared.", "Er is calculated as trivalent, with its 4f electrons held in the core, so their moment and levels are left out. Its PAW file is pslibrary's, regenerated with an added f projector that was set by agreement with VASP.", "Its values with spin–orbit coupling are our DFT code's without it, plus the changes that VASP finds in r²SCAN, since our DFT code can't add it with our PAW files that hold 4f electrons in the core."], "structure": {"cell": {"a": 9.031}, "sites": [["Er", "16c", 0.0727, 0.0727, 0.0727], ["Sb", "12a", 0.375, 0, 0.25]], "relaxed_in": "r²SCAN+rVV10", "before_relaxation": {"source": "a calculated one from the Materials Project", "space_group": "I-43d", "cell": {"a": 9.08}, "sites": [["Er", "16c", 0.0723, 0.0723, 0.0723], ["Sb", "12a", 0.375, 0, 0.25]]}}, "values": {"formation_energy_eV_per_atom": -1.132, "energy_above_hull_meV_per_atom": 44, "band_gap_eV": 0.0, "states_at_fermi_level_per_eV_per_atom": 0.88, "unenhanced_sommerfeld_coefficient_mJ_per_K2_per_mol_of_atoms": 2.08, "density_g_per_cm3": 9.33, "volume_Å3_per_atom": 26.31, "magnetic_order_without_4f_moments": "none", "formation_energy_with_spin_orbit_eV_per_atom": -1.13, "band_gap_with_spin_orbit_eV": 0.0, "states_at_fermi_level_with_spin_orbit_per_eV_per_atom": 0.9, "dimensions_of_bonding": 3, "is_polar": false, "nearest_neighbours_Å": {"Er–Sb": 3.02}, "neighbours": {"Er": "6 Sb (3 at 3.02 and 3 at 3.23 Å) and 3 Er at 3.46 Å", "Sb": "8 Er (4 at 3.02 and 4 at 3.23 Å)"}, "lowest_mixture_of_other_formulas": [{"formula": "Er5Sb3", "space_group": "P6_3/mcm", "share_of_atoms": 0.571, "formation_energy_eV_per_atom": -1.056, "structure_is_from": "the Materials Project"}, {"formula": "ErSb", "space_group": "Fm-3m", "share_of_atoms": 0.429, "formation_energy_eV_per_atom": -1.337, "structure_is_from": "the Materials Project"}], "energy_above_that_mixture_meV_per_atom": 44}, "notes_on_the_results": {"notes": ["The formation energy is relative to hcp Er (with weak ferromagnetic 5d moments in r²SCAN+rVV10; another order or stacking of that metal may lie slightly lower) and rhombohedral Sb.", "The relaxed crystal is itself among the listed phases, one from the Materials Project, and the Materials Project or the COD lists a sample in its space group.", "Formation energies here have false steps from one lanthanide to the next. The energy above the hull mostly cancels these steps. These calculations overstate the lanthanides' contraction. In our r²SCAN tests against measured cells, insulators' volumes were typically 2% too large with Pr or Nd and 1 to 2% too small with Dy to Tm, against 0.5% too large with Y, La or Lu.", "No lower state came from starting with parallel or opposed spins. The first, coarse run had moments, which died in the relaxation.", "In r²SCAN+rVV10 the crystal came out without moments, but a metal with much Er can have a lower state with weak 5d moments, as the element has. Its formation energy, and any height above the hull, would then be slightly too high."]}, "run_times": {"relaxation_and_ground_state": ["The learned potential PET-OMat, first guess at the structure, which DFT may not use (14 atoms): 13 s on 4 vCPUs (Intel Xeon).", "Our DFT code, r²SCAN+rVV10 single point, 12 runs: from 10 s (14 atoms, 5×5×5 k-mesh, light settings) to 91 s (28 atoms, 54 k-points, spin-polarised, light settings) on 4 vCPUs, summing to 8.1 min.", "Our DFT code, r²SCAN+rVV10 relaxation, 2 runs (14 atoms, 5×5×5 k-mesh, spin-polarised, 4 steps): 20 to 45 s each on 16 vCPUs (AMD EPYC).", "Our DFT code, r²SCAN+rVV10 single point with band energies (14 atoms, 5×5×5 k-mesh, bands at 47 k-points): 26 s on 4 vCPUs (Intel Xeon 6975P-C)."]}}